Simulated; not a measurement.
{"material": "amorphous Sr₀.₈Si₀.₂O₁.₂ on 4H-SiC", "family": "amorphous insulators on GaN and silicon carbide", "design": {"channel": "4H-SiC", "host": "Sr", "guest": "Si", "share": 0.2, "nitrogen": 0}, "what": "one periodic stack of amorphous Sr₀.₈Si₀.₂O₁.₂ and 4H-SiC(0001), with two interfaces", "formula": "Sr36C120H24O66Si129", "method": "Quenched from the melt with the learned potential PET-MAD, and partly relaxed in r²SCAN with the channel's inner planes held. The barriers use this stack's line-up, HSE06 edges for the channel, and dielectric-dependent PBE0 edges for the vibrating glass. The channel is two mirrored halves, whose backs are capped with hydrogen and face each other across a gap.", "check_against_measurements": {"summary": "Barriers for holes were compared with 18 photoemission values from three groups, mostly of simple oxides on GaN. A change of insulator within one group's values was 0.63 eV off, against 1.03 eV for predicting no change, but among the metal oxides alone it was hardly better than predicting no change. Barriers for electrons failed the same check (1.6 eV off, no better than no change), and oxynitrides, the interface's own dipole and the other properties are unchecked.", "properties": {"barrier for holes": {"bar": "missed, with an error in a change of 0.63 eV, where 0.5 was allowed and predicting no change gives 1.03", "least_change_taken_as_resolved": "0.65 eV"}}, "failed": {"barrier for electrons": "an error in a change of 1.63 eV, against a bar of 0.50 and 1.60 for predicting no change"}}, "known_limit": "Against 12 measured cases on GaN and SiC, ten of this method's conduction edges were within about 0.8 eV, as often high as low. MgO's was about 3 eV too low, and that of an oxide of Al and Ti 1.5 eV too high. So a change in the barrier for electrons between insulators was no better than predicting none.", "caveats": ["By our own rule, a cell is partly crystallised if its cations' strongest Bragg peak is over half a perfect crystal's. Glassy ones have 0.15 to 0.4 of it, and some lie between.", "The hybrid's gaps of these glasses can miss those of real films by about 2 eV either way. Silica's is 9.9 eV against a measured 8.9 (Afanas'ev and Stesmans, 2000), and MgO's barriers on GaN are 2.3 eV for holes and 0.1 for electrons, against a measured 1.2 and 2.8 (Supardan and colleagues, 2019)."], "quench_ps": 13.8, "partly_crystallised": false, "strongest_bragg_peak_of_the_cations": 0.216, "barriers_ev": {"electrons": -0.692, "holes": 2.642}, "r2scan_gap_at_one_k_point_ev": 1.119, "largest_force_left_ev_angstrom": 0.079, "structure_from_learned_potential": {"lattice_angstrom": [[9.228, 5.328, 0.0], [-9.228, 5.328, 0.0], [0.0, 0.0, 51.116]], "sites_fractional": [["Si", 0.9969, 0.4971, 0.5377], ["Si", 0.1678, 0.8315, 0.5376], ["Si", 0.0047, 0.9994, 0.5361], ["Si", 0.1669, 0.3304, 0.5334], ["Si", 0.3259, 0.658, 0.5377], ["Si", 0.3362, 0.1683, 0.5328], ["Si", 0.4985, 0.5009, 0.5328], ["Si", 0.6586, 0.8282, 0.5391], ["Si", 0.5, 0.0011, 0.5379], ["Si", 0.6674, 0.3419, 0.5382], ["Si", 0.8325, 0.6707, 0.5372], ["Si", 0.8353, 0.1651, 0.539], ["C", 0.1638, 0.6639, 0.5246], ["C", 0.3336, 0.9991, 0.5242], ["C", 0.1673, 0.1652, 0.5221], ["C", 0.3312, 0.4987, 0.5223], ["C", 0.4952, 0.8307, 0.5254], ["C", 0.5025, 0.3354, 0.5224], ["C", 0.6655, 0.6681, 0.524], ["C", 0.8314, 0.9967, 0.5258], ["C", 0.669, 0.1705, 0.5261], ["C", 0.8335, 0.5029, 0.5247], ["C", 0.0018, 0.8323, 0.5241], ["C", 0.999, 0.331, 0.5246], ["Si", 0.1659, 0.6663, 0.4875], ["Si", 0.3332, 0.999, 0.487], ["Si", 0.1663, 0.166, 0.4859], ["Si", 0.3328, 0.5004, 0.4861], ["Si", 0.4992, 0.8329, 0.4879], ["Si", 0.5013, 0.3338, 0.4861], ["Si", 0.667, 0.6678, 0.487], ["Si", 0.8322, 0.9991, 0.488], ["Si", 0.6674, 0.1675, 0.4881], ["Si", 0.8335, 0.5006, 0.4876], ["Si", 0.0003, 0.8326, 0.4873], ["Si", 0.999, 0.3327, 0.4872], ["C", 0.1667, 0.5, 0.4747], ["C", 0.3333, 0.8333, 0.4747], ["C", 0.1667, 1.0, 0.4747], ["C", 0.3333, 0.3333, 0.4747], ["C", 0.5, 0.6667, 0.4747], ["C", 0.5, 0.1667, 0.4747], ["C", 0.6667, 0.5, 0.4747], ["C", 0.8333, 0.8333, 0.4747], ["C", 0.6667, 1.0, 0.4747], ["C", 0.8333, 0.3333, 0.4747], ["C", 0.0, 0.6667, 0.4747], ["C", 0.0, 0.1667, 0.4747], ["Si", 0.1667, 0.5, 0.4376], ["Si", 0.3333, 0.8333, 0.4376], ["Si", 0.1667, 1.0, 0.4376], ["Si", 0.3333, 0.3333, 0.4376], ["Si", 0.5, 0.6667, 0.4376], ["Si", 0.5, 0.1667, 0.4376], ["Si", 0.6667, 0.5, 0.4376], ["Si", 0.8333, 0.8333, 0.4376], ["Si", 0.6667, 1.0, 0.4376], ["Si", 0.8333, 0.3333, 0.4376], ["Si", 0.0, 0.6667, 0.4376], ["Si", 0.0, 0.1667, 0.4376], ["C", 0.1667, 0.6667, 0.4253], ["C", 0.3333, 0.0, 0.4253], ["C", 0.1667, 0.1667, 0.4253], ["C", 0.3333, 0.5, 0.4253], ["C", 0.5, 0.8333, 0.4253], ["C", 0.5, 0.3333, 0.4253], ["C", 0.6667, 0.6667, 0.4253], ["C", 0.8333, 0.0, 0.4253], ["C", 0.6667, 0.1667, 0.4253], ["C", 0.8333, 0.5, 0.4253], ["C", 0.0, 0.8333, 0.4253], ["C", 0.0, 0.3333, 0.4253], ["Si", 0.1667, 0.6667, 0.3883], ["Si", 0.3333, 0.0, 0.3883], ["Si", 0.1667, 0.1667, 0.3883], ["Si", 0.3333, 0.5, 0.3883], ["Si", 0.5, 0.8333, 0.3883], ["Si", 0.5, 0.3333, 0.3883], ["Si", 0.6667, 0.6667, 0.3883], ["Si", 0.8333, 0.0, 0.3883], ["Si", 0.6667, 0.1667, 0.3883], ["Si", 0.8333, 0.5, 0.3883], ["Si", 0.0, 0.8333, 0.3883], ["Si", 0.0, 0.3333, 0.3883], ["C", 1.0, 0.5, 0.3761], ["C", 0.1667, 0.8333, 0.3761], ["C", 0.0, 0.0, 0.3761], ["C", 0.1667, 0.3333, 0.3761], ["C", 0.3333, 0.6667, 0.3761], ["C", 0.3333, 0.1667, 0.3761], ["C", 0.5, 0.5, 0.3761], ["C", 0.6667, 0.8333, 0.3761], ["C", 0.5, 1.0, 0.3761], ["C", 0.6667, 0.3333, 0.3761], ["C", 0.8333, 0.6667, 0.3761], ["C", 0.8333, 0.1667, 0.3761], ["Si", 1.0, 0.5, 0.3391], ["Si", 0.1667, 0.8333, 0.3391], ["Si", 0.0, 0.0, 0.3391], ["Si", 0.1667, 0.3333, 0.3391], ["Si", 0.3333, 0.6667, 0.3391], ["Si", 0.3333, 0.1667, 0.3391], ["Si", 0.5, 0.5, 0.3391], ["Si", 0.6667, 0.8333, 0.3391], ["Si", 0.5, 1.0, 0.3391], ["Si", 0.6667, 0.3333, 0.3391], ["Si", 0.8333, 0.6667, 0.3391], ["Si", 0.8333, 0.1667, 0.3391], ["C", 0.1667, 0.6667, 0.3267], ["C", 0.3333, 0.0, 0.3267], ["C", 0.1667, 0.1667, 0.3267], ["C", 0.3333, 0.5, 0.3267], ["C", 0.5, 0.8333, 0.3267], ["C", 0.5, 0.3333, 0.3267], ["C", 0.6667, 0.6667, 0.3267], ["C", 0.8333, 0.0, 0.3267], ["C", 0.6667, 0.1667, 0.3267], ["C", 0.8333, 0.5, 0.3267], ["C", 0.0, 0.8333, 0.3267], ["C", 0.0, 0.3333, 0.3267], ["H", 0.1667, 0.6667, 0.3058], ["H", 0.3333, 0.0, 0.3058], ["H", 0.1667, 0.1667, 0.3058], ["H", 0.3333, 0.5, 0.3058], ["H", 0.5, 0.8333, 0.3058], ["H", 0.5, 0.3333, 0.3058], ["H", 0.6667, 0.6667, 0.3058], ["H", 0.8333, 0.0, 0.3058], ["H", 0.6667, 0.1667, 0.3058], ["H", 0.8333, 0.5, 0.3058], ["H", 0.0, 0.8333, 0.3058], ["H", 0.0, 0.3333, 0.3058], ["Si", 0.004, 0.5026, 0.0012], ["Si", 0.1681, 0.8362, 0.0021], ["Si", 0.0027, 0.0025, 0.998], ["Si", 0.1687, 0.3389, 0.0017], ["Si", 0.3365, 0.6701, 0.0025], ["Si", 0.3384, 0.1689, 0.002], ["Si", 0.4998, 0.5024, 0.9979], ["Si", 0.6687, 0.8352, 0.9986], ["Si", 0.5014, 0.0011, 0.0005], ["Si", 0.6695, 0.336, 0.9979], ["Si", 0.8369, 0.6701, 0.9989], ["Si", 0.8363, 0.1672, 0.9986], ["C", 0.1684, 0.6694, 0.0133], ["C", 0.3359, 0.0015, 0.0138], ["C", 0.1693, 0.1702, 0.0116], ["C", 0.3359, 0.5028, 0.0132], ["C", 0.5025, 0.8362, 0.0124], ["C", 0.5036, 0.3373, 0.0117], ["C", 0.6675, 0.6674, 0.0113], ["C", 0.8364, 0.0013, 0.0115], ["C", 0.6684, 0.1681, 0.0112], ["C", 0.8362, 0.5017, 0.0116], ["C", 0.002, 0.8371, 0.0122], ["C", 0.0007, 0.3348, 0.0129], ["Si", 0.1665, 0.667, 0.05], ["Si", 0.3341, 0.0004, 0.0501], ["Si", 0.1665, 0.167, 0.0491], ["Si", 0.3344, 0.5004, 0.0497], ["Si", 0.5011, 0.8342, 0.0494], ["Si", 0.5013, 0.3347, 0.0488], ["Si", 0.6668, 0.6667, 0.0484], ["Si", 0.8339, 0.9998, 0.0485], ["Si", 0.6671, 0.1671, 0.0486], ["Si", 0.8334, 0.5, 0.0488], ["Si", 0.9995, 0.8341, 0.0491], ["Si", 0.9995, 0.3331, 0.0495], ["C", 0.1667, 0.5, 0.0615], ["C", 0.3333, 0.8333, 0.0615], ["C", 0.1667, 1.0, 0.0615], ["C", 0.3333, 0.3333, 0.0615], ["C", 0.5, 0.6667, 0.0615], ["C", 0.5, 0.1667, 0.0615], ["C", 0.6667, 0.5, 0.0615], ["C", 0.8333, 0.8333, 0.0615], ["C", 0.6667, 1.0, 0.0615], ["C", 0.8333, 0.3333, 0.0615], ["C", 0.0, 0.6667, 0.0615], ["C", 0.0, 0.1667, 0.0615], ["Si", 0.1667, 0.5, 0.0985], ["Si", 0.3333, 0.8333, 0.0985], ["Si", 0.1667, 1.0, 0.0985], ["Si", 0.3333, 0.3333, 0.0985], ["Si", 0.5, 0.6667, 0.0985], ["Si", 0.5, 0.1667, 0.0985], ["Si", 0.6667, 0.5, 0.0985], ["Si", 0.8333, 0.8333, 0.0985], ["Si", 0.6667, 1.0, 0.0985], ["Si", 0.8333, 0.3333, 0.0985], ["Si", 0.0, 0.6667, 0.0985], ["Si", 0.0, 0.1667, 0.0985], ["C", 0.1667, 0.6667, 0.1109], ["C", 0.3333, 0.0, 0.1109], ["C", 0.1667, 0.1667, 0.1109], ["C", 0.3333, 0.5, 0.1109], ["C", 0.5, 0.8333, 0.1109], ["C", 0.5, 0.3333, 0.1109], ["C", 0.6667, 0.6667, 0.1109], ["C", 0.8333, 0.0, 0.1109], ["C", 0.6667, 0.1667, 0.1109], ["C", 0.8333, 0.5, 0.1109], ["C", 0.0, 0.8333, 0.1109], ["C", 0.0, 0.3333, 0.1109], ["Si", 0.1667, 0.6667, 0.1478], ["Si", 0.3333, 0.0, 0.1478], ["Si", 0.1667, 0.1667, 0.1478], ["Si", 0.3333, 0.5, 0.1478], ["Si", 0.5, 0.8333, 0.1478], ["Si", 0.5, 0.3333, 0.1478], ["Si", 0.6667, 0.6667, 0.1478], ["Si", 0.8333, 0.0, 0.1478], ["Si", 0.6667, 0.1667, 0.1478], ["Si", 0.8333, 0.5, 0.1478], ["Si", 0.0, 0.8333, 0.1478], ["Si", 0.0, 0.3333, 0.1478], ["C", 1.0, 0.5, 0.16], ["C", 0.1667, 0.8333, 0.16], ["C", 0.0, 0.0, 0.16], ["C", 0.1667, 0.3333, 0.16], ["C", 0.3333, 0.6667, 0.16], ["C", 0.3333, 0.1667, 0.16], ["C", 0.5, 0.5, 0.16], ["C", 0.6667, 0.8333, 0.16], ["C", 0.5, 1.0, 0.16], ["C", 0.6667, 0.3333, 0.16], ["C", 0.8333, 0.6667, 0.16], ["C", 0.8333, 0.1667, 0.16], ["Si", 1.0, 0.5, 0.197], ["Si", 0.1667, 0.8333, 0.197], ["Si", 0.0, 0.0, 0.197], ["Si", 0.1667, 0.3333, 0.197], ["Si", 0.3333, 0.6667, 0.197], ["Si", 0.3333, 0.1667, 0.197], ["Si", 0.5, 0.5, 0.197], ["Si", 0.6667, 0.8333, 0.197], ["Si", 0.5, 1.0, 0.197], ["Si", 0.6667, 0.3333, 0.197], ["Si", 0.8333, 0.6667, 0.197], ["Si", 0.8333, 0.1667, 0.197], ["C", 0.1667, 0.6667, 0.2094], ["C", 0.3333, 0.0, 0.2094], ["C", 0.1667, 0.1667, 0.2094], ["C", 0.3333, 0.5, 0.2094], ["C", 0.5, 0.8333, 0.2094], ["C", 0.5, 0.3333, 0.2094], ["C", 0.6667, 0.6667, 0.2094], ["C", 0.8333, 0.0, 0.2094], ["C", 0.6667, 0.1667, 0.2094], ["C", 0.8333, 0.5, 0.2094], ["C", 0.0, 0.8333, 0.2094], ["C", 0.0, 0.3333, 0.2094], ["H", 0.1667, 0.6667, 0.2303], ["H", 0.3333, 0.0, 0.2303], ["H", 0.1667, 0.1667, 0.2303], ["H", 0.3333, 0.5, 0.2303], ["H", 0.5, 0.8333, 0.2303], ["H", 0.5, 0.3333, 0.2303], ["H", 0.6667, 0.6667, 0.2303], ["H", 0.8333, 0.0, 0.2303], ["H", 0.6667, 0.1667, 0.2303], ["H", 0.8333, 0.5, 0.2303], ["H", 0.0, 0.8333, 0.2303], ["H", 0.0, 0.3333, 0.2303], ["Sr", 0.203, 0.2036, 0.9378], ["Sr", 0.0087, 0.1798, 0.8689], ["O", 0.6606, 0.3633, 0.5699], ["O", 0.9879, 0.484, 0.5694], ["Sr", 0.7105, 0.1425, 0.7198], ["O", 0.4747, 0.4831, 0.5653], ["O", 0.1779, 0.881, 0.7349], ["O", 0.1766, 0.9876, 0.8058], ["Sr", 0.8489, 0.3439, 0.937], ["Sr", 0.906, 0.4363, 0.6542], ["Sr", 0.3707, 0.017, 0.884], ["O", 0.6906, 0.9601, 0.7485], ["Sr", 0.3655, 0.0961, 0.7624], ["Si", 0.6768, 0.3697, 0.7768], ["Sr", 0.4223, 0.3999, 0.716], ["O", 0.0418, 0.4198, 0.8651], ["O", 0.4448, 0.4709, 0.6717], ["O", 0.7396, 0.5504, 0.847], ["Sr", 0.6431, 0.5476, 0.5999], ["O", 0.0316, 0.1432, 0.7959], ["O", 0.1889, 0.3222, 0.5659], ["O", 0.657, 0.8393, 0.9675], ["O", 0.2523, 0.2079, 0.7429], ["O", 0.5297, 0.9219, 0.8971], ["Sr", 0.2654, 0.2452, 0.6519], ["O", 0.2924, 0.9975, 0.9275], ["O", 0.3027, 0.1378, 0.8505], ["O", 0.7911, 0.1692, 0.9016], ["Sr", 0.7881, 0.7807, 0.8698], ["O", 0.3392, 0.1449, 0.9697], ["Sr", 0.0026, 0.8153, 0.932], ["O", 0.5625, 0.8255, 0.678], ["Sr", 0.5473, 0.3106, 0.8321], ["Sr", 0.1216, 0.4266, 0.6008], ["O", 0.7812, 0.5376, 0.7667], ["O", 0.4626, 0.5837, 0.7465], ["O", 0.496, 0.0067, 0.5697], ["O", 0.4843, 0.4978, 0.9664], ["O", 0.2062, 0.5225, 0.9263], ["Sr", 0.9595, 0.6264, 0.7283], ["O", 0.2348, 0.7811, 0.691], ["Sr", 0.8181, 0.3988, 0.8714], ["Si", 0.2673, 0.9281, 0.707], ["Si", 0.177, 0.9866, 0.839], ["O", 0.2152, 0.0221, 0.6891], ["O", 0.3371, 0.9724, 0.63], ["O", 0.7519, 0.9913, 0.8629], ["Sr", 0.368, 0.8108, 0.5982], ["O", 0.7599, 0.3523, 0.803], ["O", 0.3057, 0.6263, 0.5688], ["Sr", 0.8517, 0.9691, 0.5941], ["Sr", 0.2772, 0.5763, 0.6673], ["O", 0.1873, 0.8522, 0.9696], ["O", 0.9919, 0.3303, 0.7471], ["Sr", 0.6858, 0.6812, 0.6729], ["O", 0.178, 0.8334, 0.5697], ["O", 0.0983, 0.3408, 0.6473], ["O", 0.6507, 0.2441, 0.7558], ["Sr", 0.4532, 0.7723, 0.7221], ["Sr", 0.0362, 0.0177, 0.7224], ["Si", 0.1835, 0.5141, 0.957], ["Sr", 0.6686, 0.191, 0.596], ["O", 0.1666, 0.8486, 0.854], ["O", 0.8195, 0.6048, 0.6369], ["O", 0.6079, 0.149, 0.8652], ["O", 0.8475, 0.1757, 0.9674], ["O", 0.7124, 0.7421, 0.9141], ["Sr", 0.7113, 0.7382, 0.7558], ["Sr", 0.4962, 0.7337, 0.932], ["O", 0.3447, 0.3328, 0.6076], ["O", 0.0361, 0.0524, 0.9069], ["O", 0.7351, 0.1827, 0.643], ["O", 0.8262, 0.6823, 0.5689], ["Sr", 0.8976, 0.6276, 0.811], ["Sr", 0.2338, 0.3848, 0.7657], ["O", 0.8499, 0.6757, 0.9677], ["O", 0.9669, 0.1879, 0.7033], ["O", 0.0364, 0.5101, 0.9685], ["Si", 0.6684, 0.0515, 0.881], ["O", 0.8445, 0.165, 0.5713], ["Sr", 0.5033, 0.0043, 0.6627], ["O", 0.645, 0.8146, 0.5709], ["Si", 0.3391, 0.3353, 0.5765], ["O", 0.936, 0.4193, 0.7019], ["O", 0.172, 0.3642, 0.9691], ["O", 0.1396, 0.6272, 0.6296], ["Si", 0.3308, 0.9965, 0.9575], ["O", 0.515, 0.3322, 0.7868], ["Sr", 0.104, 0.8307, 0.6532], ["Sr", 0.9052, 0.1113, 0.658], ["O", 0.893, 0.8454, 0.7927], ["O", 0.2063, 0.46, 0.7122], ["Sr", 0.6732, 0.5304, 0.9373], ["O", 0.4734, 0.992, 0.9678], ["O", 0.9167, 0.5667, 0.9091], ["O", 0.675, 0.3431, 0.9665], ["O", 0.4428, 0.0203, 0.7133], ["Si", 0.0175, 0.9935, 0.8047], ["Sr", 0.8241, 0.9981, 0.934], ["Sr", 0.2093, 0.0301, 0.5983], ["O", 0.3211, 0.6569, 0.97], ["Si", 0.0326, 0.353, 0.7154], ["O", 0.3464, 0.1959, 0.5652], ["Sr", 0.1482, 0.6253, 0.887], ["Sr", 0.8196, 0.1611, 0.7799], ["O", 0.0156, 0.0107, 0.9662], ["Sr", 0.9872, 0.6563, 0.5963], ["O", 0.0306, 0.0091, 0.5673], ["O", 0.0134, 0.9782, 0.8386], ["O", 0.8377, 0.7464, 0.713], ["O", 0.0278, 0.0027, 0.6333]]}, "structure_after_r2scan": {"lattice_angstrom": [[9.228, 5.328, 0.0], [-9.228, 5.328, 0.0], [0.0, 0.0, 51.116]], "sites_fractional": [["Si", 0.9958, 0.4961, 0.5373], ["Si", 0.1672, 0.8307, 0.537], ["Si", 0.004, 0.9985, 0.5358], ["Si", 0.1669, 0.3298, 0.5331], ["Si", 0.325, 0.6568, 0.5372], ["Si", 0.3352, 0.1677, 0.5325], ["Si", 0.498, 0.4999, 0.5327], ["Si", 0.6571, 0.8275, 0.5387], ["Si", 0.4991, 0.0007, 0.5374], ["Si", 0.6666, 0.3399, 0.5376], ["Si", 0.8315, 0.6696, 0.5371], ["Si", 0.8357, 0.1642, 0.5385], ["C", 0.163, 0.663, 0.5244], ["C", 0.3329, 0.9989, 0.524], ["C", 0.1665, 0.1645, 0.522], ["C", 0.3312, 0.4981, 0.5222], ["C", 0.4941, 0.8302, 0.5252], ["C", 0.5018, 0.3345, 0.5223], ["C", 0.6648, 0.6673, 0.524], ["C", 0.831, 0.9957, 0.5256], ["C", 0.6688, 0.1693, 0.526], ["C", 0.8327, 0.5021, 0.5246], ["C", 0.0008, 0.8313, 0.5241], ["C", 0.9991, 0.3307, 0.5245], ["Si", 0.1657, 0.666, 0.4874], ["Si", 0.3331, 0.999, 0.4869], ["Si", 0.1661, 0.1658, 0.4859], ["Si", 0.3328, 0.5004, 0.486], ["Si", 0.4989, 0.8327, 0.4878], ["Si", 0.5012, 0.3337, 0.4861], ["Si", 0.6668, 0.6675, 0.487], ["Si", 0.8321, 0.9988, 0.4879], ["Si", 0.6675, 0.1673, 0.488], ["Si", 0.8334, 0.5006, 0.4875], ["Si", 0.0001, 0.8323, 0.4872], ["Si", 0.9993, 0.3327, 0.4871], ["C", 0.1667, 0.5, 0.4747], ["C", 0.3333, 0.8333, 0.4747], ["C", 0.1667, 1.0, 0.4747], ["C", 0.3333, 0.3333, 0.4747], ["C", 0.5, 0.6667, 0.4747], ["C", 0.5, 0.1667, 0.4747], ["C", 0.6667, 0.5, 0.4747], ["C", 0.8333, 0.8333, 0.4747], ["C", 0.6667, 1.0, 0.4747], ["C", 0.8333, 0.3333, 0.4747], ["C", 0.0, 0.6667, 0.4747], ["C", 0.0, 0.1667, 0.4747], ["Si", 0.1667, 0.5, 0.4376], ["Si", 0.3333, 0.8333, 0.4376], ["Si", 0.1667, 1.0, 0.4376], ["Si", 0.3333, 0.3333, 0.4376], ["Si", 0.5, 0.6667, 0.4376], ["Si", 0.5, 0.1667, 0.4376], ["Si", 0.6667, 0.5, 0.4376], ["Si", 0.8333, 0.8333, 0.4376], ["Si", 0.6667, 1.0, 0.4376], ["Si", 0.8333, 0.3333, 0.4376], ["Si", 0.0, 0.6667, 0.4376], ["Si", 0.0, 0.1667, 0.4376], ["C", 0.1667, 0.6667, 0.4253], ["C", 0.3333, 0.0, 0.4253], ["C", 0.1667, 0.1667, 0.4253], ["C", 0.3333, 0.5, 0.4253], ["C", 0.5, 0.8333, 0.4253], ["C", 0.5, 0.3333, 0.4253], ["C", 0.6667, 0.6667, 0.4253], ["C", 0.8333, 0.0, 0.4253], ["C", 0.6667, 0.1667, 0.4253], ["C", 0.8333, 0.5, 0.4253], ["C", 0.0, 0.8333, 0.4253], ["C", 0.0, 0.3333, 0.4253], ["Si", 0.1667, 0.6667, 0.3883], ["Si", 0.3333, 0.0, 0.3883], ["Si", 0.1667, 0.1667, 0.3883], ["Si", 0.3333, 0.5, 0.3883], ["Si", 0.5, 0.8333, 0.3883], ["Si", 0.5, 0.3333, 0.3883], ["Si", 0.6667, 0.6667, 0.3883], ["Si", 0.8333, 0.0, 0.3883], ["Si", 0.6667, 0.1667, 0.3883], ["Si", 0.8333, 0.5, 0.3883], ["Si", 0.0, 0.8333, 0.3883], ["Si", 0.0, 0.3333, 0.3883], ["C", 1.0, 0.5, 0.3761], ["C", 0.1667, 0.8333, 0.3761], ["C", 0.0, 0.0, 0.3761], ["C", 0.1667, 0.3333, 0.3761], ["C", 0.3333, 0.6667, 0.3761], ["C", 0.3333, 0.1667, 0.3761], ["C", 0.5, 0.5, 0.3761], ["C", 0.6667, 0.8333, 0.3761], ["C", 0.5, 1.0, 0.3761], ["C", 0.6667, 0.3333, 0.3761], ["C", 0.8333, 0.6667, 0.3761], ["C", 0.8333, 0.1667, 0.3761], ["Si", 1.0, 0.5, 0.3391], ["Si", 0.1667, 0.8333, 0.3391], ["Si", 0.0, 0.0, 0.3391], ["Si", 0.1667, 0.3333, 0.3391], ["Si", 0.3333, 0.6667, 0.3391], ["Si", 0.3333, 0.1667, 0.3391], ["Si", 0.5, 0.5, 0.3391], ["Si", 0.6667, 0.8333, 0.3391], ["Si", 0.5, 1.0, 0.3391], ["Si", 0.6667, 0.3333, 0.3391], ["Si", 0.8333, 0.6667, 0.3391], ["Si", 0.8333, 0.1667, 0.3391], ["C", 0.1667, 0.6667, 0.3267], ["C", 0.3333, 0.0, 0.3267], ["C", 0.1667, 0.1667, 0.3267], ["C", 0.3333, 0.5, 0.3267], ["C", 0.5, 0.8333, 0.3267], ["C", 0.5, 0.3333, 0.3267], ["C", 0.6667, 0.6667, 0.3267], ["C", 0.8333, 0.0, 0.3267], ["C", 0.6667, 0.1667, 0.3267], ["C", 0.8333, 0.5, 0.3267], ["C", 0.0, 0.8333, 0.3267], ["C", 0.0, 0.3333, 0.3267], ["H", 0.1667, 0.6667, 0.3058], ["H", 0.3333, 0.0, 0.3058], ["H", 0.1667, 0.1667, 0.3058], ["H", 0.3333, 0.5, 0.3058], ["H", 0.5, 0.8333, 0.3058], ["H", 0.5, 0.3333, 0.3058], ["H", 0.6667, 0.6667, 0.3058], ["H", 0.8333, 0.0, 0.3058], ["H", 0.6667, 0.1667, 0.3058], ["H", 0.8333, 0.5, 0.3058], ["H", 0.0, 0.8333, 0.3058], ["H", 0.0, 0.3333, 0.3058], ["Si", 0.0024, 0.5009, 0.0013], ["Si", 0.1669, 0.8344, 0.0021], ["Si", 0.0011, 0.0005, 0.998], ["Si", 0.1673, 0.3371, 0.0018], ["Si", 0.3346, 0.6681, 0.0024], ["Si", 0.3373, 0.1678, 0.002], ["Si", 0.4976, 0.5006, 0.998], ["Si", 0.667, 0.8334, 0.9986], ["Si", 0.5006, 0.9997, 0.0005], ["Si", 0.6678, 0.3344, 0.998], ["Si", 0.8356, 0.6684, 0.999], ["Si", 0.835, 0.1658, 0.9986], ["C", 0.1671, 0.6681, 0.0132], ["C", 0.3349, 0.0003, 0.0136], ["C", 0.1683, 0.1688, 0.0113], ["C", 0.3344, 0.5015, 0.0131], ["C", 0.5011, 0.8346, 0.0122], ["C", 0.5023, 0.3359, 0.0116], ["C", 0.6665, 0.6661, 0.0111], ["C", 0.835, 0.9999, 0.0113], ["C", 0.6674, 0.1669, 0.0111], ["C", 0.8349, 0.5003, 0.0114], ["C", 0.0009, 0.8354, 0.0121], ["C", 0.9994, 0.3332, 0.0127], ["Si", 0.1662, 0.6667, 0.0499], ["Si", 0.3339, 0.0001, 0.05], ["Si", 0.1664, 0.1669, 0.0491], ["Si", 0.3341, 0.5002, 0.0496], ["Si", 0.5006, 0.8338, 0.0493], ["Si", 0.501, 0.3344, 0.0488], ["Si", 0.6666, 0.6664, 0.0484], ["Si", 0.8336, 0.9995, 0.0485], ["Si", 0.6668, 0.1667, 0.0486], ["Si", 0.8332, 0.4997, 0.0488], ["Si", 0.9993, 0.8337, 0.0491], ["Si", 0.9992, 0.3328, 0.0495], ["C", 0.1667, 0.5, 0.0615], ["C", 0.3333, 0.8333, 0.0615], ["C", 0.1667, 1.0, 0.0615], ["C", 0.3333, 0.3333, 0.0615], ["C", 0.5, 0.6667, 0.0615], ["C", 0.5, 0.1667, 0.0615], ["C", 0.6667, 0.5, 0.0615], ["C", 0.8333, 0.8333, 0.0615], ["C", 0.6667, 1.0, 0.0615], ["C", 0.8333, 0.3333, 0.0615], ["C", 0.0, 0.6667, 0.0615], ["C", 0.0, 0.1667, 0.0615], ["Si", 0.1667, 0.5, 0.0985], ["Si", 0.3333, 0.8333, 0.0985], ["Si", 0.1667, 1.0, 0.0985], ["Si", 0.3333, 0.3333, 0.0985], ["Si", 0.5, 0.6667, 0.0985], ["Si", 0.5, 0.1667, 0.0985], ["Si", 0.6667, 0.5, 0.0985], ["Si", 0.8333, 0.8333, 0.0985], ["Si", 0.6667, 1.0, 0.0985], ["Si", 0.8333, 0.3333, 0.0985], ["Si", 0.0, 0.6667, 0.0985], ["Si", 0.0, 0.1667, 0.0985], ["C", 0.1667, 0.6667, 0.1109], ["C", 0.3333, 0.0, 0.1109], ["C", 0.1667, 0.1667, 0.1109], ["C", 0.3333, 0.5, 0.1109], ["C", 0.5, 0.8333, 0.1109], ["C", 0.5, 0.3333, 0.1109], ["C", 0.6667, 0.6667, 0.1109], ["C", 0.8333, 0.0, 0.1109], ["C", 0.6667, 0.1667, 0.1109], ["C", 0.8333, 0.5, 0.1109], ["C", 0.0, 0.8333, 0.1109], ["C", 0.0, 0.3333, 0.1109], ["Si", 0.1667, 0.6667, 0.1478], ["Si", 0.3333, 0.0, 0.1478], ["Si", 0.1667, 0.1667, 0.1478], ["Si", 0.3333, 0.5, 0.1478], ["Si", 0.5, 0.8333, 0.1478], ["Si", 0.5, 0.3333, 0.1478], ["Si", 0.6667, 0.6667, 0.1478], ["Si", 0.8333, 0.0, 0.1478], ["Si", 0.6667, 0.1667, 0.1478], ["Si", 0.8333, 0.5, 0.1478], ["Si", 0.0, 0.8333, 0.1478], ["Si", 0.0, 0.3333, 0.1478], ["C", 1.0, 0.5, 0.16], ["C", 0.1667, 0.8333, 0.16], ["C", 0.0, 0.0, 0.16], ["C", 0.1667, 0.3333, 0.16], ["C", 0.3333, 0.6667, 0.16], ["C", 0.3333, 0.1667, 0.16], ["C", 0.5, 0.5, 0.16], ["C", 0.6667, 0.8333, 0.16], ["C", 0.5, 1.0, 0.16], ["C", 0.6667, 0.3333, 0.16], ["C", 0.8333, 0.6667, 0.16], ["C", 0.8333, 0.1667, 0.16], ["Si", 1.0, 0.5, 0.197], ["Si", 0.1667, 0.8333, 0.197], ["Si", 0.0, 0.0, 0.197], ["Si", 0.1667, 0.3333, 0.197], ["Si", 0.3333, 0.6667, 0.197], ["Si", 0.3333, 0.1667, 0.197], ["Si", 0.5, 0.5, 0.197], ["Si", 0.6667, 0.8333, 0.197], ["Si", 0.5, 1.0, 0.197], ["Si", 0.6667, 0.3333, 0.197], ["Si", 0.8333, 0.6667, 0.197], ["Si", 0.8333, 0.1667, 0.197], ["C", 0.1667, 0.6667, 0.2094], ["C", 0.3333, 0.0, 0.2094], ["C", 0.1667, 0.1667, 0.2094], ["C", 0.3333, 0.5, 0.2094], ["C", 0.5, 0.8333, 0.2094], ["C", 0.5, 0.3333, 0.2094], ["C", 0.6667, 0.6667, 0.2094], ["C", 0.8333, 0.0, 0.2094], ["C", 0.6667, 0.1667, 0.2094], ["C", 0.8333, 0.5, 0.2094], ["C", 0.0, 0.8333, 0.2094], ["C", 0.0, 0.3333, 0.2094], ["H", 0.1667, 0.6667, 0.2303], ["H", 0.3333, 0.0, 0.2303], ["H", 0.1667, 0.1667, 0.2303], ["H", 0.3333, 0.5, 0.2303], ["H", 0.5, 0.8333, 0.2303], ["H", 0.5, 0.3333, 0.2303], ["H", 0.6667, 0.6667, 0.2303], ["H", 0.8333, 0.0, 0.2303], ["H", 0.6667, 0.1667, 0.2303], ["H", 0.8333, 0.5, 0.2303], ["H", 0.0, 0.8333, 0.2303], ["H", 0.0, 0.3333, 0.2303], ["Sr", 0.1985, 0.1977, 0.9386], ["Sr", 0.9973, 0.1703, 0.8695], ["O", 0.6597, 0.3594, 0.5695], ["O", 0.9852, 0.4827, 0.5691], ["Sr", 0.699, 0.1323, 0.7197], ["O", 0.4751, 0.4821, 0.5655], ["O", 0.1676, 0.8672, 0.7355], ["O", 0.166, 0.979, 0.8054], ["Sr", 0.8437, 0.339, 0.9376], ["Sr", 0.9017, 0.425, 0.6543], ["Sr", 0.3603, 0.0057, 0.8839], ["O", 0.6748, 0.9463, 0.7483], ["Sr", 0.3554, 0.083, 0.7622], ["Si", 0.6659, 0.3581, 0.7771], ["Sr", 0.3915, 0.3882, 0.7161], ["O", 0.0349, 0.4134, 0.8637], ["O", 0.4383, 0.4551, 0.6717], ["O", 0.7281, 0.5402, 0.847], ["Sr", 0.6446, 0.5338, 0.5992], ["O", 0.0194, 0.1322, 0.7963], ["O", 0.1897, 0.3213, 0.5658], ["O", 0.655, 0.8359, 0.9674], ["O", 0.2357, 0.1912, 0.7442], ["O", 0.519, 0.9116, 0.8961], ["Sr", 0.2589, 0.2335, 0.6509], ["O", 0.2926, 0.9962, 0.9275], ["O", 0.292, 0.1273, 0.8501], ["O", 0.7826, 0.1615, 0.9011], ["Sr", 0.7796, 0.7729, 0.8707], ["O", 0.3386, 0.1437, 0.9694], ["Sr", 0.0021, 0.8116, 0.933], ["O", 0.5398, 0.8001, 0.6773], ["Sr", 0.5367, 0.3004, 0.8324], ["Sr", 0.1169, 0.4222, 0.5996], ["O", 0.7698, 0.5252, 0.7668], ["O", 0.44, 0.5708, 0.7478], ["O", 0.4948, 0.0073, 0.5692], ["O", 0.4803, 0.4951, 0.9664], ["O", 0.2008, 0.5161, 0.9261], ["Sr", 0.9488, 0.6128, 0.7286], ["O", 0.2187, 0.7665, 0.6913], ["Sr", 0.8102, 0.3905, 0.8716], ["Si", 0.2529, 0.9144, 0.7072], ["Si", 0.1664, 0.9763, 0.8387], ["O", 0.1966, 0.0066, 0.6899], ["O", 0.3273, 0.9631, 0.6303], ["O", 0.7422, 0.9832, 0.8623], ["Sr", 0.3711, 0.8106, 0.5967], ["O", 0.7491, 0.3411, 0.8031], ["O", 0.3027, 0.6238, 0.5685], ["Sr", 0.8474, 0.9622, 0.5936], ["Sr", 0.273, 0.5685, 0.6666], ["O", 0.1864, 0.8505, 0.9694], ["O", 0.988, 0.3166, 0.7477], ["Sr", 0.6762, 0.6642, 0.6728], ["O", 0.178, 0.8316, 0.5693], ["O", 0.0921, 0.3294, 0.6468], ["O", 0.6404, 0.2318, 0.7562], ["Sr", 0.4406, 0.7641, 0.7227], ["Sr", 0.0188, 0.9994, 0.7242], ["Si", 0.1799, 0.5096, 0.957], ["Sr", 0.6715, 0.1882, 0.5949], ["O", 0.1586, 0.8374, 0.8527], ["O", 0.8189, 0.5966, 0.6379], ["O", 0.598, 0.1402, 0.8648], ["O", 0.8453, 0.173, 0.9671], ["O", 0.7031, 0.7365, 0.9141], ["Sr", 0.6926, 0.7194, 0.7565], ["Sr", 0.491, 0.7327, 0.9328], ["O", 0.3459, 0.3313, 0.6076], ["O", 0.0307, 0.0448, 0.9065], ["O", 0.727, 0.1685, 0.643], ["O", 0.8254, 0.681, 0.569], ["Sr", 0.8855, 0.6174, 0.8113], ["Sr", 0.2215, 0.3621, 0.7695], ["O", 0.8479, 0.6732, 0.9675], ["O", 0.9513, 0.1694, 0.7039], ["O", 0.0332, 0.5069, 0.9682], ["Si", 0.6589, 0.0427, 0.8806], ["O", 0.8463, 0.1635, 0.5708], ["Sr", 0.4935, 0.9917, 0.6624], ["O", 0.6403, 0.815, 0.5705], ["Si", 0.3393, 0.3344, 0.5765], ["O", 0.9175, 0.3983, 0.703], ["O", 0.1691, 0.3606, 0.9688], ["O", 0.1335, 0.6175, 0.6298], ["Si", 0.3303, 0.9953, 0.9577], ["O", 0.5039, 0.3217, 0.7868], ["Sr", 0.0931, 0.8188, 0.6529], ["Sr", 0.9016, 0.1017, 0.6579], ["O", 0.8829, 0.8354, 0.792], ["O", 0.1904, 0.4419, 0.7098], ["Sr", 0.6675, 0.528, 0.9386], ["O", 0.473, 0.9903, 0.9675], ["O", 0.9135, 0.5612, 0.9082], ["O", 0.672, 0.341, 0.9663], ["O", 0.4298, 0.0079, 0.7126], ["Si", 0.0058, 0.9822, 0.8048], ["Sr", 0.8221, 0.9937, 0.9351], ["Sr", 0.2078, 0.0261, 0.5973], ["O", 0.3168, 0.6533, 0.9697], ["Si", 0.0198, 0.336, 0.7158], ["O", 0.3459, 0.1954, 0.5651], ["Sr", 0.1418, 0.616, 0.8874], ["Sr", 0.8061, 0.1483, 0.7803], ["O", 0.0134, 0.0067, 0.966], ["Sr", 0.9895, 0.6564, 0.5957], ["O", 0.0293, 0.0073, 0.5671], ["O", 0.002, 0.9655, 0.8384], ["O", 0.8212, 0.7296, 0.7142], ["O", 0.0212, 0.9921, 0.6329]]}, "definitions": "The barrier for holes is the channel's valence edge less the insulator's, and that for electrons is the insulator's conduction edge less the channel's. By our own rule, the glass's valence edge passes over one filled level for every 20 anions, which in oxides usually puts it 0.2 to 0.7 eV under the highest, and with nitrogen can put it further. Its conduction edge passes over up to as many empty levels that are spread over fewer than ten atoms.", "run_times": ["r²SCAN and HSE06 on the channel's crystal (8 atoms): 8 s on 16 vCPUs (Intel Xeon).", "melt, quench and vibrations of the glass with PET-MAD, 6 runs (99 atoms): 1,245 to 2,985 s each on 4 vCPUs (AMD EPYC).", "r²SCAN relaxation of the glass in the DFT code, 6 runs (99 atoms): 154 to 745 s each on 16 vCPUs (AMD EPYC, Intel Xeon).", "levels of the glass in the DFT code, once with HSE06 and twice with dielectric-dependent PBE0, 6 runs (99 atoms): 181 to 401 s each on 16 vCPUs (AMD EPYC, Intel Xeon).", "melt and quench of the insulator on the channel with PET-MAD, 10 runs (279 atoms): 828 to 8,291 s each on 16 vCPUs (AMD EPYC, Intel Xeon).", "r²SCAN relaxation of the stack in the DFT code, 10 runs (375 atoms): 219 to 902 s each on 16 vCPUs (AMD EPYC, Intel Xeon)."]}